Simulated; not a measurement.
{"formula": "K2BiCrSe4", "space_group": "P2/m", "property": "electric field gradients and quadrupole couplings", "method": {"name": "r²SCAN+rVV10", "program": "dft", "known_error": "In our tests on 74 crystals, none a known magnet or with a U, 83 quadrupole couplings lay typically 10% from the measured ones, but small ones can be far off, and in four salts with nearly degenerate d orbitals Fe's Mössbauer splittings were mostly 1.6 to 3 times too large."}, "notes": ["The gradients are for atoms at rest. Vzz is the tensor's principal value of largest size. A coupling is the size of eQVzz/h, for the isotope's tabulated quadrupole moment Q (Stone, IAEA, INDC(NDS)-0833, 2021, and for Bi arXiv:2503.19488). A site's number counts its element's sites in the structure's order. The gradients are calculated with harder PAW data than usual, which can change the gradients at elements other than Bi by about a tenth.", "Spin–orbit coupling is left out, which can move the gradients at and beside Bi. In our tests it moved some heavy elements' by next to nothing, and Bi's in Bi₂Se₃ by over half.", "The gradients are those of the magnetic state, whose order, uneven filling of the orbitals or slight distortion can give a site a gradient or an asymmetry that the structure's symmetry forbids. Where it makes a site's atoms differ, the largest is given. An NQR line leaves out the hyperfine field of that order, which would split it.", "The remaining notes are on the crystal's structure and ground state.", "Without a U, the gap in r²SCAN+rVV10 of a compound with moments on an open d shell can be several times too narrow.", "r²SCAN+rVV10 can choose the wrong magnetic order, or give one to a crystal that really has none."], "caution": "Some of these results are doubtful; see the notes after them.", "values": {"sites": {"K1": {"Vzz_1e21_V_per_m2": -1.45, "asymmetry": 0.44, "isotope": "39K", "quadrupole_coupling_size_MHz": 2.11, "highest_NQR_line_MHz": 1.09}, "K2": {"Vzz_1e21_V_per_m2": -2.38, "asymmetry": 0.33, "isotope": "39K", "quadrupole_coupling_size_MHz": 3.47, "highest_NQR_line_MHz": 1.77}, "Bi": {"Vzz_1e21_V_per_m2": 2.83, "asymmetry": 0.41, "Vzz_axis": "at 49° to its shortest bond (to Se)", "isotope": "209Bi", "quadrupole_coupling_size_MHz": 28.8, "highest_NQR_line_MHz": 4.74}, "Cr": {"Vzz_1e21_V_per_m2": -0.88, "asymmetry": 0.9, "isotope": "53Cr", "quadrupole_coupling_size_MHz": 3.19, "highest_NQR_line_MHz": 1.8}, "Se1": {"Vzz_1e21_V_per_m2": 5.51, "asymmetry": 0.0}, "Se2": {"Vzz_1e21_V_per_m2": -6.11, "asymmetry": 0.29}}}, "structure": {"cell": {"a": 7.08, "b": 4.029, "c": 7.855, "beta": 107.03}, "sites": [["K", "1a", 0, 0, 0], ["K", "1e", 0.5, 0.5, 0], ["Bi", "1f", 0, 0.5, 0.5], ["Cr", "1g", 0.5, 0, 0.5], ["Se", "2m", 0.2662, 0, 0.7045], ["Se", "2n", 0.2983, 0.5, 0.3113]], "relaxed_in": "r²SCAN+rVV10", "starting_structure": "a calculated one from the Alexandria database"}, "ground_state": {"method": "r²SCAN+rVV10", "program": "dft", "energy_above_hull_meV_per_atom": 61, "magnetic_order": "antiferromagnetic"}, "notes_on_the_results": {"notes": ["By Löwdin's projections, Bi's p orbital along the axis of Vzz holds 0.77 electrons, and the two across it 0.76 each on average. These counts move charge from anions to cations, so they compare only between sites with like neighbours, and to about 0.03 electron. In our tests an imbalance of under 0.2 electron followed the gradient poorly.", "Where the asymmetry is near 1, Vzz's sign and axis say little."]}, "run_times": {"this_property": ["r²SCAN+rVV10 single point with electric field gradients (16 atoms, 84 k-points, spin-polarised, 800 eV cutoff): 2.0 min on 16 vCPUs (Intel Xeon).", "r²SCAN+rVV10 single point (16 atoms, 84 k-points, spin-polarised): 52 s on 16 vCPUs (Intel Xeon).", "Together these used 46 vCPU-minutes."]}}